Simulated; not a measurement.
{"formula": "WO(PO4)", "space_group": "C2/c", "property": "band gap", "method": {"name": "HSE06, without phonons or spin–orbit coupling", "program": "dft", "known_error": "In our one test on a magnet of a 4d or 5d metal HSE06's gap was about 2 eV wider than the measured one, and in 44 magnetic insulators of 3d metals it missed by 0.7 eV on average."}, "notes": ["Whether the gap is direct is judged in the zone of the magnetic cell, which is twice as large as the crystal's primitive cell and folds its bands.", "Spin–orbit coupling, which is left out, may change this gap.", "An atomic sphere holds only a third to three quarters of a 4d or 5d ion's spin.", "The remaining notes are on the crystal's structure and ground state.", "The gap in r²SCAN+U may be too narrow, but a U on Mo or W can also open a gap in a crystal that is really a metal.", "The magnetic orders were compared without spin–orbit coupling, which is strong on W, and can change which is lowest.", "r²SCAN+U can choose the wrong magnetic order, or give one to a crystal that really has none.", "A U can give moments to a compound with one d electron that really has none, as it does the metal SrVO₃, and VO₂, whose ions really pair."], "caution": "Some of these results are doubtful; see the notes after them.", "structure": {"cell": {"a": 7.432, "b": 7.314, "c": 7.338, "beta": 120}, "sites": [["W", "4a", 0, 0, 0], ["P", "4e", 0, 0.3824, 0.25], ["O", "4e", 0, 0.9372, 0.25], ["O", "8f", 0.0069, 0.2605, 0.4236], ["O", "8f", 0.1898, 0.4921, 0.8417]], "relaxed_in": "r²SCAN+U (U = 3 eV on W)", "starting_structure": "a calculated one from the Materials Project"}, "values": {"band_gap_eV": 0.98, "gap_type": "indirect", "least_direct_gap_eV": 1.18, "band_gap_with_spin_orbit_eV": null, "sizes_of_the_largest_moments_within_atomic_spheres_μB": {"W": 0.43}}, "ground_state": {"method": "r²SCAN+U", "program": "dft", "energy_above_hull_meV_per_atom": 15, "band_gap_eV": 1.1, "band_gap_with_spin_orbit_eV": 1.1, "magnetic_order": "antiferromagnetic"}, "notes_on_the_results": {"notes": ["HSE06 can hold up moments and open a false gap in a compound of a 4d or 5d metal that is really a metal, as many ruthenates and molybdates are.", "HSE06 with spin–orbit coupling isn't set up here for magnets. The change that the coupling makes in r²SCAN+U would leave a gap of 0.98 eV, but what it does to this partly filled shell there needn't hold in HSE06.", "The remaining notes are on the crystal's structure and ground state.", "The crystal's relaxation began in space group P-1 with 14 atoms in the primitive cell, and ended within 0.03 Å of the higher symmetry of space group C2/c.", "The crystal lies 15 meV per atom above another structure of this formula, one from the Materials Project in space group P2_12_12_1."]}, "run_times": {"this_property": ["HSE06 single point with band energies, 2 runs (28 atoms, 3×3×3 k-mesh, bands at 8 k-points, spin-polarised): 42 to 52 s each on 16 vCPUs.", "PBEsol+U single point, 2 runs (28 atoms, 8 k-points, spin-polarised): 9 s each on 4 vCPUs (Intel Xeon).", "PBEsol+U search for the lowest filling of the orbitals (28 atoms, 8 k-points, spin-polarised, light settings): 65 s on 4 vCPUs (Intel Xeon 6975P-C).", "Together these used 31 vCPU-minutes."]}}